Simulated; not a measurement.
{"formula": "LaTc2C2", "space_group": "Fddd", "property": "Bader charges", "method": {"name": "r²SCAN, with Bader's analysis of the density", "program": "our DFT code", "known_error": "In our tests on over 100 crystals, our DFT code's and VASP's mean charges of an element differed by 0.01 e in the median, and by about 0.3 e at most, in perchlorates, where our DFT code's match a calculation with all the electrons."}, "notes": ["A Bader charge is not an oxidation state: in a salt it's usually smaller, and in an alloy it also counts how the atoms share the space.", "Our own script averages the atoms' charges, and gives any maximum of the density on a bond between two like atoms of a non-metal or metalloid to those atoms.", "Electrons between the atoms, as in an electride, count as an atom's unless the density has a maximum there."], "structure": {"origin_choice": 2, "cell": {"a": 6.659, "b": 8.972, "c": 9.668}, "sites": [["La", "8a", 0.125, 0.125, 0.125], ["Tc", "16g", 0.125, 0.125, 0.4859], ["C", "16f", 0.125, 0.4405, 0.125]], "relaxed_in": "r²SCAN", "starting_structure": "a calculated one, made by putting other elements into a structure from the Materials Project or the Crystallography Open Database and relaxing it with the learned potential PET-OMat"}, "values": {"mean_charges_e": {"La": 1.44, "Tc": 0.54, "C": -1.25}, "mean_basin_volumes_Å3": {"La": 20.1, "Tc": 14.8, "C": 11.3}}, "ground_state": {"method": "r²SCAN", "program": "our DFT code", "energy_above_hull_meV_per_atom": 21, "magnetic_order": "none"}, "run_times": {"this_property": ["Our DFT code, r²SCAN single point with Bader charges (10 atoms, 9×9×9 k-mesh): 49 s on 4 vCPUs (Intel Xeon)."]}}